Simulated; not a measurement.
{"material": "A free film of tetragonal (P4₂/nmc) HfO2 with (100) faces, 8 layers of cations thick, at its crystal's own lattice, with 2 × (H2O taken up) on each face of the cell", "series": ["A free film of tetragonal (P4₂/nmc) HfO2 with (100) faces, 8 layers of cations thick, at its crystal's own lattice, with both faces ended alike. What changes is the ending.", "A free film of HfO2 with faces that come from the fluorite cube's {110}, 8 layers of cations thick, at its crystal's own lattice, with 2 × (H2O taken up) on each face of the cell. What changes is the phase and its face.", "A free film of tetragonal (P4₂/nmc) HfO2 with (100) faces, 8 layers of cations thick, at its crystal's own lattice, with n × (H2O taken up) on each face of the cell. What changes is the number n.", "A free film of a compound in the phase tetragonal (P4₂/nmc) with (100) faces, 8 layers of cations thick, at its crystal's own lattice, with 2 × (H2O taken up) on each face of the cell. What changes is the compound."], "method": "Plane-wave PAW DFT in VASP 6.6.1, with static nuclei and a 600 eV cutoff, on a neutral periodic film of Hf16O36H8 with 14 Å of vacuum and a dipole correction. It was cut from the crystal's r²SCAN+rVV10 structure (indexed on a cell of 3.565, 3.565 and 5.157 Å at 90.0°, 90.0° and 90.0°), with a face of 5.157 × 7.131 Å at 90.0°. Energies are on a 2×1 k-mesh that is shifted off Γ. Levels are on a 2×2 one with Γ, which can miss a band's edge, and so are HSE06's energies, as differences from r²SCAN+rVV10's. One-shot HSE06 is HSE06's energy and levels on r²SCAN+rVV10's orbitals, without self-consistency. There is no vibrational energy, substrate or electrode. The learned potential PET-MAD, with an electrostatic term of ours, relaxed 543 arrangements of a face on 1 cut of the crystal, with the inside held, and then 48 whole films. It also relaxed 1 start made from the forms that like films take at another thickness or strain, in a smaller cell or in a like compound. With steps from PET-MAD, r²SCAN+rVV10 relaxed 3 structures, and this is the lowest that keeps the phase. The others ended +0.02 and +0.08 eV from it. No larger cell was searched, and no other phase unless this film or a like one fell into it. Every atom was free, with no symmetry. The other functionals' values are single points on that structure and on its crystal's. By our own marks, a film keeps its phase if at most a twentieth of its middle layers' bonds break, as few are new, and as vectors they lie within 0.3 Å of the crystal's on average, and keep 40% of the differences between their lengths. A bond that moves by over 1.2 Å counts as broken.", "known_errors": ["r²SCAN+rVV10's adsorption energies of water, with no vibrations, against 10 heats measured on oxides' powders: 39% off on average (our mark is 25%), and 10 are too large in size; the changes between them are 59% off (mark 50%), and 26 of 33 go the right way. This missed our marks.", "r²SCAN+rVV10's adsorption energies of water and ammonia, with no vibrations, against 6 from thermal desorption off single faces of TiO2 and MgO: 24% off on average (our mark is 25%), and 5 are too large in size; the changes between them are 40% off (mark 50%), and 6 of 6 go the right way. This met our marks.", "r²SCAN+rVV10's surface energies with water, against 7 measured on powders: 62% off on average (our mark is 25%), and 0 are too large in size; the changes between them are 92% off (mark 50%), and 13 of 17 go the right way. This missed our marks.", "The crystals' ionisation energies in HSE06, one-shot or self-consistent, against 9 from photoemission on oxides and GaN: 7% off on average (our mark is 10%), and 3 are too large in size; the changes between them are 71% off (mark 50%), and 24 of 27 go the right way. This missed our marks.", "A search with twice the effort, from another seed, found a lower form, by over 0.02 J/m², in 3 of 34 films with an ending or moved ions that keep their phase. The largest gain was 0.09 J/m², or 8% of their mean surface energy.", "The records give the forms so found, but a film with no such start may have missed as much.", "With hydrogen on the faces, the levels depend on which of several nearly tied arrangements is lowest. In 33 of our first 94 watered films with several forms, those within 0.1 eV of each other differed by over 0.5 eV in the vacuum's step, and by up to 1.9 eV, or 30% of an ionisation energy.", "In PBEsol, Quantum ESPRESSO's energies for each area differ from VASP's by 1.1% on average, in 82 of our bare films.", "On average over the 348 of our bare HfO2 films that had both, one-shot HSE06 differs from self-consistent HSE06 by 0.3% in the energy for each area, +0.05 eV (+0.6%) in the ionisation energy and +0.13 eV (+2.5%) in the gap.", "Another code, our DFT code, with its own PAW files, puts the polar, antipolar and tetragonal crystals' r²SCAN+rVV10 energies over the monoclinic's within 2.1 meV per cation of VASP's, and within 3.5%."], "doubts": ["Some of these results are doubtful; see the notes after them."], "thickness_at_the_crystal's_density_nm": 1.43, "r²SCAN+rVV10_phase": "Of the 96 bonds that its middle has as cut, it has broken 2, and it has made 0 new. As vectors they lie 0.19 Å from the crystal's, and have 93% of the differences between their lengths. The coordination there is 6.7. So it keeps its phase.", "energies": {"about": "The film's energy over that of its crystal and the gases, for the area of its two faces, so it's their mean. The cell takes up 4 H2O, as free molecules at 0 K.", "surface_energy_J_per_m2": {"r²SCAN+rVV10": 0.28, "r²SCAN": 0.135, "PBEsol": 0.083, "LDA": 0.014, "one-shot HSE06": 0.134, "spread_as_percent_of_the_main_value": 95}, "the_compound's_usual_phase": "monoclinic (P2₁/c)", "the_film's_energy_over_that_phase's_crystal_and_the_gases_meV_per_cation": {"r²SCAN+rVV10": 208.1, "r²SCAN": 186.3, "PBEsol": 158.5, "LDA": 118.5, "one-shot HSE06": 193.8}, "its_own_crystal's_part_of_that_meV_per_cation": {"r²SCAN+rVV10": 127.8, "r²SCAN": 147.5, "PBEsol": 134.8, "LDA": 114.6, "one-shot HSE06": 155.5}, "coverage": "5.44 × (H2O taken up) per nm²", "energy_of_the_change_from_the_bare_film_eV": {"for": "each (H2O taken up)", "r²SCAN+rVV10": -1.563, "r²SCAN": -1.389, "PBEsol": -1.316, "LDA": -1.696, "one-shot HSE06": -1.196, "methods_agree_on_the_sign": "yes"}}, "r²SCAN+rVV10_stress": {"about": "The film's stress beyond its crystal's, as the mean of its two faces. It's positive where a face would shrink, and x is along the cell's first axis.", "surface_stress_N_per_m": {"xx": -1.36, "yy": 2.67, "xy": 0.03}}, "levels_eV": {"the_top's_vacuum_over_the_bottom's": {"r²SCAN+rVV10": -0.01, "r²SCAN": -0.01, "PBEsol": -0.01, "LDA": -0.01}, "about_the_edges": "Against the vacuum beside each face. The film's own edges are its last filled and first empty levels, wherever in the film they lie. The crystal's edges are those of the bulk, placed by the mean potential at the middle layers' cations, so they leave out surface states and confinement.", "the_film's_own_edges": {"r²SCAN+rVV10": {"top": {"ionisation_energy": 5.4, "electron_affinity": 0.82}, "bottom": {"ionisation_energy": 5.41, "electron_affinity": 0.83}, "gap": 4.58}, "one-shot HSE06": {"top": {"ionisation_energy": 6.15, "electron_affinity": 0.79}, "bottom": {"ionisation_energy": 6.16, "electron_affinity": 0.8}, "gap": 5.36}}, "the_crystal's_edges": {"r²SCAN+rVV10": {"top": {"ionisation_energy": 5.47, "electron_affinity": 0.3}, "bottom": {"ionisation_energy": 5.48, "electron_affinity": 0.31}, "gap": 5.17}, "one-shot HSE06": {"top": {"ionisation_energy": 6.18, "electron_affinity": -0.16}, "bottom": {"ionisation_energy": 6.19, "electron_affinity": -0.15}, "gap": 6.34}}}, "r²SCAN+rVV10_structure": {"about": "Coordinations are Hoppe's effective ones, with their weighted bond lengths. An anion's charge is Bader's, with its hydrogens'. A face's anions are those down to 1.2 Å under its outer layer of cations.", "space_group_within_0.05_A": "P1", "its_cut_leaves_two_like_faces": true, "the_crystal": {"coordination": 6.8, "bond_A": 2.143, "bader_charge_e": 2.67, "anions": ["8 O on 4 cations at 2.21 Å, -1.34 e"]}, "layers_of_cations_from_the_top": {"coordination": [6.3, 7.1, 6.6, 6.8, 6.7, 6.6, 7.0, 6.3], "bond_A": [2.105, 2.154, 2.139, 2.144, 2.141, 2.135, 2.153, 2.105], "bader_charge_e": [2.64, 2.67, 2.67, 2.68, 2.67, 2.67, 2.67, 2.64]}, "spacings_between_them_A": [1.481, 1.994, 1.669, 1.885, 1.671, 1.996, 1.48], "their_changes_from_the_crystal's_percent": [-16.9, 11.9, -6.4, 5.7, -6.2, 11.9, -17.0], "each_face's_anions_and_any_foreign_ones_inside": {"top": ["3 O on 3 cations at 2.09 Å, -1.31 e", "1 OH on 1 cation at 2.08 Å, -0.70 e", "1 OH on 2 cations at 2.21 Å, -0.70 e", "1 OH2 on 1 cation at 2.26 Å, +0.02 e"], "bottom": ["3 O on 3 cations at 2.09 Å, -1.31 e", "1 OH on 1 cation at 2.08 Å, -0.70 e", "1 OH on 2 cations at 2.22 Å, -0.70 e", "1 OH2 on 1 cation at 2.26 Å, +0.02 e"]}, "cell_A": [[5.157, 0.0, 0.0], [0.0, 7.131, 0.0], [0.0, 0.0, 31.5]], "fractional_positions": {"H": "0.9569 0.7606 0.7781; 0.2344 0.2811 0.7758; 0.0665 0.4629 0.7630; 0.6487 0.4717 0.7284; 0.8589 0.7203 0.2717; 0.4355 0.7152 0.2370; 0.2723 0.5314 0.2237; 0.5415 0.0119 0.2219", "O": "0.0781 0.3193 0.7615; 0.0296 0.6809 0.7566; 0.3040 0.0101 0.7032; 0.7187 0.4269 0.7020; 0.8220 0.0046 0.6992; 0.2320 0.5083 0.6899; 0.8201 0.7278 0.6462; 0.3296 0.2337 0.6403; 0.3276 0.7737 0.6400; 0.8261 0.2560 0.6394; 0.2239 0.5004 0.5892; 0.7019 0.9830 0.5879; 0.7215 0.5065 0.5839; 0.1902 0.0027 0.5776; 0.3003 0.7419 0.5300; 0.7999 0.2436 0.5286; 0.7986 0.7531 0.5277; 0.3021 0.2589 0.5271; 0.2037 0.9935 0.4729; 0.6995 0.0044 0.4721; 0.7004 0.4914 0.4715; 0.1927 0.5097 0.4702; 0.3110 0.2498 0.4224; 0.7800 0.7543 0.4162; 0.8013 0.2339 0.4120; 0.2780 0.7559 0.4108; 0.6745 0.5063 0.3604; 0.1728 0.4854 0.3603; 0.1696 0.0246 0.3590; 0.6789 0.9791 0.3541; 0.2699 0.7584 0.3101; 0.6797 0.2548 0.3005; 0.7830 0.6800 0.2980; 0.1978 0.2637 0.2968; 0.4658 0.9328 0.2432; 0.4265 0.5713 0.2384", "Hf": "0.0796 0.7768 0.6948; 0.0637 0.2451 0.6917; 0.5695 0.0032 0.6501; 0.5207 0.5006 0.6423; 0.0094 0.7509 0.5841; 0.0178 0.2544 0.5818; 0.5003 0.9990 0.5309; 0.5110 0.5008 0.5289; 0.9909 0.7553 0.4712; 0.9995 0.2474 0.4690; 0.4779 0.5052 0.4178; 0.4977 0.0019 0.4163; 0.9806 0.7527 0.3577; 0.9317 0.2551 0.3497; 0.4384 0.4966 0.3082; 0.4207 0.0282 0.3052"}}, "notes_on_the_results": {"doubts": ["The bare film leaves this phase, so the energy of the change from it includes that, and is only rough. "]}, "run_times": ["a crystal's r²SCAN+rVV10 relaxation in VASP, with steps from PET-MAD, 6 runs (12 atoms): 264 to 519 s each on 8 vCPUs (AMD EPYC).", "a search of the faces with the learned potential PET-MAD, 5 runs (48 to 60 atoms): 226 to 568 s each on 16 vCPUs (AMD EPYC, Intel Xeon).", "a film's r²SCAN+rVV10 relaxation in VASP, with steps from PET-MAD, 10 runs (48 to 60 atoms): 481 to 2,227 s each on 16 vCPUs (AMD EPYC, Intel Xeon).", "relaxations with the learned potential PET-MAD, 4 runs (48 to 60 atoms): 38 to 108 s each on 8 vCPUs (AMD EPYC, Intel Xeon).", "a film's single points in VASP, in r²SCAN+rVV10, r²SCAN, PBEsol and the LDA, with Bader's charges by critic2, 2 runs (48 to 60 atoms): 603 to 726 s each on 16 vCPUs (AMD EPYC).", "a film's one-shot HSE06 single point in VASP, after one in r²SCAN+rVV10, 2 runs (48 to 60 atoms): 631 to 882 s each on 16 vCPUs (AMD EPYC, Intel Xeon).", "a crystal's single points in VASP, in r²SCAN+rVV10, r²SCAN, PBEsol and the LDA, with Bader's charges by critic2, 2 runs (12 atoms): 150 to 288 s each on 8 vCPUs (AMD EPYC).", "a crystal's one-shot HSE06 single point in VASP, after one in r²SCAN+rVV10, 3 runs (12 atoms): 135 to 212 s each on 8 vCPUs (AMD EPYC).", "a crystal's r²SCAN+rVV10 relaxation in VASP, with steps from PET-MAD, 3 runs (12 to 24 atoms): 415 to 482 s each on 16 vCPUs (AMD EPYC).", "a crystal's single points in VASP, in r²SCAN+rVV10, r²SCAN, PBEsol and the LDA, with Bader's charges by critic2 (12 atoms): 176 s on 16 vCPUs (AMD EPYC).", "a film's HSE06 single point in VASP, after one in r²SCAN+rVV10 (48 atoms): 2,950 s on 32 vCPUs (AMD EPYC).", "a crystal's HSE06 single point in VASP, after one in r²SCAN+rVV10 (12 atoms): 969 s on 32 vCPUs (AMD EPYC).", "a molecule's r²SCAN+rVV10 relaxation in VASP, and its single points in the other functionals (3 atoms): 457 s on 16 vCPUs (AMD EPYC)."]}